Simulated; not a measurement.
{"material": "amorphous SiO₂/largely crystalline HfO₂ with an oxide layer of 75% Sn and 25% Nb", "family": "dipole layers between amorphous silica and largely crystalline hafnia", "design": {"dopant": "Sn", "codopant": "Nb", "share": 25}, "added_cations_1e14_per_cm2": {"Nb": 1.81, "Sn": 5.44}, "method": "Learned potentials made this structure. NEP89 quenched the two films, and PET-MAD relaxed them, and then, with every mass set to 25 u, melted the middle of the stack at 5000 K, held it at 3200 K for 4.5 ps, cooled it to 1400 K in 9 ps and then to 100 K, and relaxed it. r²SCAN at 500 eV (PAW, Γ point, dipole correction) then relaxed it for up to 12 steps, towards 0.12 eV/Å. Atoms tagged 0 stayed where the potentials put them, and those tagged 2 moved as one body. The undoped stacks' and crystalline oxides' values were calculated beforehand in the DFT code, with the same PAW files. A threshold shift is the vacuum step of a blank, which is the same stack with a layer of HfO₂, less this stack's.", "check_against_measurements": "This method missed its check: for six elements, differences between mean shifts were 0.32 V off, where 0.25 was allowed and predicting no change gives 0.44. That supports a large change's direction, and not its size. The other quantities are unchecked. No measured shift was compared for Nb. No measured shift was compared for Sn.", "limits": "There is no silicon channel, gate metal or fixed charge, and the layer was put at the interface by hand. The potentials have no explicit long-range electrostatics. PET-MAD's energies favour large dipoles more than r²SCAN's do, so it probably exaggerates differences between layers. The slab's free faces can set its gap. The melt's height is fixed by an assumed volume for each oxide, which the added thickness mostly repeats.", "note": "This is one small glass. Its step scatters from glass to glass by 0.6 to 1.2 V, depending on the layer, so only the mean of many is a prediction. A state's shares are as the DFT code divides it among the atoms, and another division would give other shares.", "zero_of_the_shifts": "The blank only adds HfO₂ to HfO₂, which should shift nothing, yet its vacuum step lies 0.26 ± 0.05 V from that of the stack with no layer, for an unknown cause. So the zero of these shifts is unsure by about that much, and those from the blank were mostly more negative than the measured ones. This layer's mean shift is negative from the blank and positive from the stack with no layer, so the calculation doesn't show which way it moves a threshold.", "threshold_shift_of_all_cells_V": {"mean": -0.129, "standard_error": 0.076, "cells": 112, "mean_from_the_stack_with_no_layer": 0.129}, "r2SCAN": {"vacuum_step_hafnia_less_silica_eV": -3.264, "slab_gap_eV": 1.762, "highest_filled_state_shares": {"Si": 0.02, "O": 0.96, "Hf": 0.0, "Nb": 0.0, "Sn": 0.02}, "lowest_empty_state_shares": {"Si": 0.01, "O": 0.54, "Hf": 0.05, "Nb": 0.01, "Sn": 0.38}, "threshold_shift_V": 1.785, "largest_force_left_eV_per_angstrom": 0.104, "dopants": {"Nb": {"effective_coordination_number": 4.19, "oxygen_bond_angstrom": 1.902, "share_of_its_oxygens_on_Si": 0.22, "share_of_its_oxygens_on_Hf": 0.33}, "Sn": {"effective_coordination_number": 4.9, "oxygen_bond_angstrom": 2.023, "share_of_its_oxygens_on_Si": 0.32, "share_of_its_oxygens_on_Hf": 0.48}}, "Si_O_Si_bridges": 43, "oxygens_on_one_Si": 10, "O_O_bonds": 0}, "structure_from_the_learned_potentials": {"cell_angstrom": [10.5, 10.5, 30.0], "elements": "Si O Si O O O O O O Si O O Si O O O Si O O O Si O O O Si O O O O O Si O Si Si Si Si Si Si O O O O O Si Si O O O Si O O Si O Si Si O O Si O Si O O O O Si O O O O O Si O O Hf O O O O O O O O Hf Hf O Hf O O Hf O O O O O O O O O Hf Hf Hf Hf Hf Hf Hf O Hf O O O O O Hf Hf Hf Hf O O O Hf O O O Hf O O O Hf O O O O O Hf Hf O O O O Hf O Hf O O Nb O O O O O Nb O O O O Sn O O O Sn O Sn Sn O Sn O O O Sn", "tags": "0010100110000100011111110000010100001110001101101101011001100100011011102112212211121121212121122212121112211112112122112222112222121221121212211111111111111111111111111", "positions_angstrom": [[4.132, 8.754, 6.201], [2.688, 8.373, 5.499], [0.055, 9.639, 12.356], [7.721, 10.191, 6.562], [9.054, 9.009, 12.196], [3.812, 10.216, 6.809], [1.936, 1.716, 6.319], [5.241, 1.342, 9.994], [5.785, 3.481, 18.898], [5.612, 3.394, 6.913], [0.353, 2.418, 8.409], [10.269, 0.332, 6.915], [8.254, 7.881, 8.736], [9.433, 2.859, 10.547], [8.756, 3.938, 8.171], [3.432, 5.638, 8.619], [9.342, 2.672, 9.003], [2.965, 1.443, 11.353], [4.043, 3.597, 10.674], [6.633, 2.982, 11.4], [4.177, 8.686, 11.091], [10.346, 7.136, 15.268], [0.053, 0.661, 11.75], [1.243, 6.356, 10.076], [0.407, 1.832, 6.871], [3.043, 1.366, 8.589], [9.001, 9.326, 8.719], [4.945, 4.82, 6.49], [0.233, 7.231, 5.82], [9.89, 6.512, 11.95], [9.237, 6.753, 6.259], [3.526, 7.41, 10.357], [8.638, 3.799, 6.544], [2.546, 6.866, 9.244], [3.883, 5.871, 7.064], [1.753, 7.31, 6.346], [0.9, 6.897, 11.556], [6.371, 2.534, 15.629], [3.846, 8.646, 12.689], [9.83, 2.774, 6.044], [2.514, 5.866, 6.169], [5.71, 3.415, 8.517], [3.118, 9.64, 15.78], [2.848, 3.023, 11.749], [7.04, 8.724, 6.343], [7.482, 2.372, 16.823], [3.273, 3.733, 13.12], [8.46, 1.379, 8.525], [5.471, 2.94, 10.14], [1.166, 3.116, 11.818], [4.424, 7.41, 7.089], [8.58, 7.475, 11.808], [5.634, 8.903, 5.539], [7.394, 2.388, 12.772], [10.266, 2.269, 11.803], [9.16, 6.843, 7.882], [8.917, 5.226, 5.831], [3.684, 0.886, 10.004], [8.132, 7.374, 10.239], [3.354, 1.25, 7.02], [6.888, 8.104, 7.865], [7.468, 6.94, 12.819], [7.098, 3.296, 6.248], [4.581, 2.198, 6.509], [8.854, 0.055, 7.675], [10.244, 1.693, 17.198], [7.009, 0.811, 13.084], [1.863, 7.658, 7.966], [0.581, 9.75, 13.892], [3.588, 9.812, 10.1], [6.956, 0.013, 14.515], [8.114, 7.74, 5.596], [9.141, 1.652, 24.447], [6.85, 1.785, 19.196], [8.053, 5.171, 20.882], [6.332, 1.65, 24.497], [9.142, 5.155, 24.444], [5.306, 0.68, 18.542], [1.402, 3.401, 22.685], [3.897, 8.651, 24.448], [8.044, 8.652, 20.681], [0.136, 8.617, 20.66], [1.528, 8.626, 19.121], [10.436, 10.399, 24.073], [2.48, 4.59, 15.51], [4.248, 3.525, 20.351], [3.892, 1.657, 24.443], [5.213, 3.505, 16.11], [7.769, 1.652, 22.974], [5.348, 5.22, 20.671], [3.933, 6.9, 22.488], [5.371, 8.82, 20.179], [9.148, 8.653, 24.447], [3.226, 4.129, 18.564], [0.255, 7.029, 18.657], [3.889, 5.155, 24.448], [6.331, 5.15, 24.498], [3.927, 3.408, 22.488], [6.88, 5.161, 19.233], [5.186, 6.902, 24.074], [6.923, 8.447, 18.73], [2.521, 5.153, 22.972], [9.742, 3.318, 20.534], [9.465, 6.94, 20.444], [4.239, 6.991, 20.299], [6.652, 3.402, 22.684], [10.439, 6.902, 24.069], [0.133, 1.518, 20.674], [8.426, 3.386, 19.003], [8.089, 1.605, 20.845], [0.302, 10.338, 18.914], [9.178, 3.4, 22.49], [1.497, 5.265, 19.044], [1.497, 1.467, 18.868], [7.769, 5.152, 22.973], [4.263, 0.02, 20.313], [9.181, 10.4, 22.49], [1.082, 5.152, 24.495], [8.199, 6.756, 18.888], [9.393, 10.375, 20.422], [1.082, 1.651, 24.501], [6.338, 8.653, 24.499], [6.655, 10.401, 22.681], [5.182, 3.402, 24.071], [6.907, 3.064, 14.202], [5.411, 1.73, 20.744], [6.657, 6.903, 22.687], [5.189, 10.4, 24.072], [1.405, 10.402, 22.685], [3.932, 10.398, 22.49], [3.023, 10.052, 18.603], [9.182, 6.903, 22.487], [0.816, 3.299, 19.134], [2.524, 8.653, 22.974], [2.518, 1.652, 22.974], [2.846, 1.678, 20.448], [2.781, 5.123, 20.812], [1.408, 6.904, 22.679], [0.695, 9.225, 16.883], [10.432, 3.4, 24.074], [5.516, 9.001, 17.249], [7.774, 8.652, 22.975], [1.089, 8.65, 24.496], [2.835, 8.713, 20.805], [3.107, 5.579, 13.929], [2.717, 7.107, 14.975], [2.788, 6.96, 18.877], [1.023, 8.543, 11.596], [5.715, 6.768, 18.774], [6.321, 9.069, 14.465], [4.308, 10.317, 16.924], [4.856, 6.082, 13.652], [9.037, 2.538, 12.879], [5.789, 8.537, 11.155], [8.358, 0.177, 15.306], [9.228, 3.454, 17.114], [8.103, 0.057, 18.703], [8.456, 8.48, 17.217], [2.879, 1.637, 17.235], [1.365, 8.476, 15.15], [1.9, 6.149, 12.598], [3.397, 3.452, 16.714], [9.461, 6.657, 16.92], [5.786, 0.936, 15.49], [9.422, 10.278, 16.94], [8.087, 5.128, 16.875], [0.105, 5.229, 20.555], [0.161, 4.894, 17.325], [5.719, 7.823, 13.059]]}, "structure_after_r2SCAN": {"cell_angstrom": [10.5, 10.5, 30.0], "elements": "Si O Si O O O O O O Si O O Si O O O Si O O O Si O O O Si O O O O O Si O Si Si Si Si Si Si O O O O O Si Si O O O Si O O Si O Si Si O O Si O Si O O O O Si O O O O O Si O O Hf O O O O O O O O Hf Hf O Hf O O Hf O O O O O O O O O Hf Hf Hf Hf Hf Hf Hf O Hf O O O O O Hf Hf Hf Hf O O O Hf O O O Hf O O O Hf O O O O O Hf Hf O O O O Hf O Hf O O Nb O O O O O Nb O O O O Sn O O O Sn O Sn Sn O Sn O O O Sn", "tags": "0010100110000100011111110000010100001110001101101101011001100100011011102112212211121121212121122212121112211112112122112222112222121221121212211111111111111111111111111", "positions_angstrom": [[4.132, 8.754, 6.201], [2.688, 8.373, 5.499], [-0.008, 9.808, 12.184], [7.721, 10.191, 6.562], [8.994, 9.167, 12.094], [3.812, 10.216, 6.809], [1.936, 1.716, 6.319], [5.198, 1.426, 10.082], [5.689, 3.943, 18.612], [5.612, 3.394, 6.913], [0.353, 2.418, 8.409], [10.269, 0.332, 6.915], [8.254, 7.881, 8.736], [9.425, 3.014, 10.517], [8.756, 3.938, 8.171], [3.432, 5.638, 8.619], [9.342, 2.672, 9.003], [2.944, 1.61, 11.384], [4.044, 3.723, 10.651], [6.675, 3.185, 11.259], [4.102, 8.755, 11.107], [10.242, 7.528, 15.045], [0.012, 0.818, 11.568], [1.234, 6.379, 10.082], [0.407, 1.832, 6.871], [3.043, 1.366, 8.589], [9.001, 9.326, 8.719], [4.945, 4.82, 6.49], [0.233, 7.231, 5.82], [9.823, 6.655, 11.934], [9.237, 6.753, 6.259], [3.528, 7.471, 10.328], [8.638, 3.799, 6.544], [2.546, 6.866, 9.244], [3.883, 5.871, 7.064], [1.753, 7.31, 6.346], [0.811, 7.039, 11.482], [6.294, 2.874, 15.39], [3.748, 8.655, 12.706], [9.83, 2.774, 6.044], [2.514, 5.866, 6.169], [5.71, 3.415, 8.517], [3.058, 9.996, 15.524], [2.844, 3.204, 11.726], [7.04, 8.724, 6.343], [7.366, 2.773, 16.624], [3.253, 4.0, 13.069], [8.46, 1.379, 8.525], [5.451, 3.03, 10.104], [1.16, 3.28, 11.802], [4.424, 7.41, 7.089], [8.514, 7.614, 11.788], [5.634, 8.903, 5.539], [7.414, 2.606, 12.614], [10.276, 2.422, 11.744], [9.16, 6.843, 7.882], [8.917, 5.226, 5.831], [3.642, 0.978, 10.045], [8.041, 7.416, 10.246], [3.354, 1.25, 7.02], [6.888, 8.104, 7.865], [7.438, 7.133, 12.868], [7.098, 3.296, 6.248], [4.581, 2.198, 6.509], [8.854, 0.055, 7.675], [10.147, 2.157, 16.939], [6.932, 1.06, 12.908], [1.863, 7.658, 7.966], [0.558, 10.012, 13.696], [3.477, 9.915, 10.208], [6.885, 0.31, 14.347], [8.114, 7.74, 5.596], [9.046, 2.142, 24.159], [6.75, 2.238, 18.908], [7.967, 5.644, 20.598], [6.237, 2.14, 24.209], [9.046, 5.644, 24.156], [5.215, 1.114, 18.279], [1.307, 3.891, 22.397], [3.802, 9.141, 24.16], [7.945, 9.121, 20.409], [0.029, 9.101, 20.372], [1.427, 9.084, 18.82], [10.341, 10.889, 23.785], [2.238, 4.849, 15.366], [4.16, 3.992, 20.073], [3.797, 2.147, 24.155], [5.121, 3.866, 15.796], [7.674, 2.142, 22.686], [5.257, 5.681, 20.391], [3.838, 7.39, 22.2], [5.276, 9.288, 19.927], [9.052, 9.143, 24.159], [3.154, 4.577, 18.293], [0.163, 7.49, 18.384], [3.794, 5.644, 24.16], [6.236, 5.64, 24.21], [3.832, 3.898, 22.2], [6.787, 5.62, 18.945], [5.091, 7.391, 23.786], [6.829, 8.918, 18.473], [2.425, 5.642, 22.684], [9.656, 3.806, 20.249], [9.382, 7.413, 20.16], [4.144, 7.459, 20.023], [6.557, 3.892, 22.396], [10.344, 7.391, 23.781], [0.028, 1.987, 20.376], [8.345, 3.852, 18.728], [7.986, 2.086, 20.569], [0.184, 10.803, 18.619], [9.083, 3.89, 22.202], [1.405, 5.73, 18.741], [1.383, 1.936, 18.59], [7.674, 5.642, 22.685], [4.159, 0.484, 20.028], [9.086, 10.89, 22.202], [0.987, 5.642, 24.207], [8.113, 7.207, 18.606], [9.286, 10.853, 20.138], [0.986, 2.14, 24.213], [6.243, 9.143, 24.211], [6.56, 10.89, 22.394], [5.086, 3.892, 23.783], [6.905, 3.361, 13.994], [5.31, 2.204, 20.467], [6.562, 7.393, 22.399], [5.094, 10.89, 23.784], [1.31, 10.892, 22.397], [3.836, 10.888, 22.203], [2.933, 10.485, 18.336], [9.086, 7.393, 22.199], [0.748, 3.773, 18.879], [2.429, 9.142, 22.686], [2.423, 2.142, 22.686], [2.74, 2.138, 20.172], [2.691, 5.602, 20.529], [1.313, 7.393, 22.392], [0.657, 9.627, 16.647], [10.337, 3.89, 23.786], [5.404, 9.417, 17.027], [7.678, 9.142, 22.687], [0.993, 9.14, 24.209], [2.736, 9.189, 20.533], [3.034, 5.86, 13.873], [2.655, 7.342, 15.051], [2.7, 7.425, 18.608], [0.935, 8.68, 11.448], [5.63, 7.241, 18.53], [6.258, 9.366, 14.371], [4.214, 10.733, 16.649], [4.829, 6.281, 13.757], [9.053, 2.672, 12.834], [5.719, 8.692, 11.195], [8.286, 0.565, 15.108], [9.096, 3.902, 16.829], [8.011, 0.524, 18.434], [8.39, 8.942, 16.989], [2.8, 2.028, 16.99], [1.348, 8.761, 14.953], [1.814, 6.413, 12.595], [3.346, 3.821, 16.485], [9.319, 7.086, 16.673], [5.711, 1.279, 15.286], [9.395, 10.706, 16.697], [7.925, 5.567, 16.636], [0.026, 5.711, 20.272], [-0.004, 5.347, 17.103], [5.677, 7.982, 13.078]]}, "run_times": ["melt and quench of 2 cells with the learned potential PET-MAD, 64 runs (169 atoms): 3,264 to 5,570 s each on 4 vCPUs (AMD EPYC, Intel Xeon).", "r²SCAN relaxation, 126 runs (169 atoms): 157 to 1,310 s each on 16 vCPUs (AMD EPYC, Intel Xeon).", "HSE06 single point, 3 runs (169 atoms): 434 to 859 s each on 16 vCPUs (AMD EPYC, Intel Xeon)."]}